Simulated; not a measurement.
{"film": "amorphous ZnSnO₃", "guest": "Na", "charge": "+1", "method": "Plane-wave PAW DFT in our DFT code, at Γ, in fixed periodic cells with one added atom of the guest. Many starts were proposed by a learned potential, and r²SCAN found every structure here, with a cutoff of 330 eV, coarse grids and a held total spin. Energies are single points at those structures, with a free spin and the program's search for lower electronic states, in r²SCAN, r²SCAN+rVV10 and PBEsol at 570 eV, and in HSE06 and DD-PBE0 at 510 eV. (The cutoffs are smooth, and the program's warnings quote their upper ends, 10% higher.) Another method may prefer another site, spin or path than r²SCAN's. DD-PBE0 is PBE0 with 1/ε∞ of exact exchange, here 0.24. A full shell with a wide gap was tested for a magnetic state only in r²SCAN. There is no spin–orbit coupling, and no thermal or zero-point term. A cell's highest filled and lowest empty Kohn–Sham levels are given where they lie at the guest, shifted for its images, which can put them outside the gap.", "cells": "The film is modelled by 6 periodic cells, with no surface, which were chosen from 8 for a low energy and a wide gap. First the learned potential PET-MAD-S 1.6 quenched them from the melt at a median rate of about 60 K/ps, with springs to keep hot anions from pairing. r²SCAN, in an earlier build of our DFT code, then aged each by keeping whichever of over 100 local disturbances lowered it, and r²SCAN+rVV10 relaxed it to zero stress. This record uses 2 of them.", "check_against_measurements": "This film and charge haven't been checked. In the method's main check, which it missed, singly charged ions' barriers in SiO₂ and As₂Se₃ were about a quarter too low. Six looser comparisons were from 56% too low to 31% too high, and four disputed or doubtful measurements were missed by factors of 2 to 9.", "known_errors": "Cells' barriers scatter by a median 21% of their mean. A missed chain leaves a barrier too high, and a missed site too low. Searched twice as hard from another seed, 11 barriers under 2.8 eV moved by a mean of 7% (37% at worst). Higher ones are usually too high: 11 moved by a mean of 12% (39% at worst), mostly downwards. The RPA, at r²SCAN's structures, differed from 113 full shells' barriers by a mean of 4%, and VASP's r²SCAN from 14 barriers by 1%. In cells four times as large, 9 barriers at charge +1 moved by a mean of 1.4%, and 3 other saddles weren't found again. Real films have rarer and deeper traps, and other defects, than a few small cells do.", "film_alone": {"atoms_in_a_cell": {"O": 63, "Sn": 21, "Zn": 21}, "density_g_per_cm3": 6.42, "r²SCAN_permittivity_at_Γ_as_a_median_of_three_cells": {"static": 15.03, "optical": 4.12}, "gap_at_Γ_eV": {"r²SCAN": 1.27, "r²SCAN+rVV10": 1.23, "PBEsol": 0.72, "HSE06": 2.41, "DD-PBE0": 3.04}}, "definitions": "A cell's barrier is the highest top on the lowest chain of hops found that takes the guest from its lowest site to a site at least 10 Å away, and counts from the lowest site. The search, in r²SCAN, pulled the guest from the low sites in many directions, ran elastic bands between some of them, converged the saddles that mattered, and relaxed to both sides of each. The other methods were run only at the first site and r²SCAN's one or two highest tops, so they can miss their own highest. It's that atom's own barrier, with no field and no other defect. The charge is the whole cell's, and the barrier has no correction for its images. The film's strain energy is that of its atoms as they stand, with the guest taken away, over the untouched film. Its lasting change compares the last site with the first, each emptied and relaxed. Two of the film's atoms count as bonded up to 0.33 Å over their covalent radii's sum, unless both are Si, Ge, B or P and they share two or more N, O or C neighbours. A bond is listed as broken or made only if their distance also changes by over 0.5 Å, and a metal's contacts with metals, Si or Ge aren't listed.", "this_charge's_mean_energy_over_the_stablest_at_mid-gap_eV": {"r²SCAN": 0.0, "HSE06": 0.0}, "mean_barrier_eV": {"r²SCAN": 1.95, "r²SCAN+rVV10": 1.95, "PBEsol": 1.85, "HSE06": 1.95, "DD-PBE0": 1.95}, "methods_spread_percent_of_r²SCAN's": 5, "methods_agree_on_the_cells'_order": true, "rates": {"about": "log₁₀ of the rate a second of such a move, from each method's mean barrier, with an assumed prefactor of 10¹³ a second, no field, and the film and the charge unchanged. An error of 0.2 eV is 1.5 powers of ten at 400 °C.", "100 °C": {"r²SCAN": -13.3, "r²SCAN+rVV10": -13.3, "PBEsol": -12.0, "HSE06": -13.3, "DD-PBE0": -13.3, "r²SCAN's_slowest_and_fastest_cells": [-16.3, -10.2]}, "400 °C": {"r²SCAN": -1.6, "r²SCAN+rVV10": -1.6, "PBEsol": -0.9, "HSE06": -1.6, "DD-PBE0": -1.6, "r²SCAN's_slowest_and_fastest_cells": [-3.3, 0.1]}}, "by_cell": {"cell 1": {"search": "342 pulls and 26 bands met 68 sites and 21 converged saddles, in 8,200 force calls, of which the last 3,893 gained little or nothing.", "barrier_eV": {"r²SCAN": 1.72, "r²SCAN+rVV10": 1.73, "PBEsol": 1.64, "HSE06": 1.72, "DD-PBE0": 1.72}, "r²SCAN": {"lowest_site": {"film's_bonds_changed": "none", "neighbours_Å": "O 2.13, O 2.15, O 2.26, O 2.31, O 2.37, O 2.44", "guest's_Bader_charge_e": 0.86, "cell's_moment_μB": 0, "film's_strain_energy_eV": 0.6, "atoms_within_3.6_Å_of_the_guest_xyz": "O -1.85 0.27 1.03; O 1.83 0.97 0.60; O 1.13 -1.15 -1.58; O -0.46 -2.14 0.73; O -0.71 1.87 -1.26; O -1.70 -0.77 -1.56; Sn -2.41 -1.61 0.14; Sn 2.74 0.00 -0.98; Sn -1.87 2.24 0.46; O 2.46 -1.52 0.61; Sn 1.07 -2.89 -0.29; O 0.48 -0.41 3.09; Sn 2.30 0.04 2.39; Sn -0.33 -1.48 -2.96; O -0.18 3.22 1.25; Sn -2.39 0.99 -2.39; Zn 1.74 2.84 1.18; O 2.20 1.44 -2.38; Zn -0.44 -2.24 2.74"}, "highest_top": {"distance_from_the_lowest_site_Å": 11.1, "film's_bonds_changed_since_then": {"broken": {"Zn–O": 2}, "made": {"Zn–O": 2}}, "neighbours_Å": "O 2.09, O 2.11, O 2.18, O 2.27, Zn 2.63, O 2.83, O 2.88, Zn 3.09", "guest's_Bader_charge_e": 0.85, "cell's_moment_μB": 0, "film's_strain_energy_eV": 1.62, "atoms_within_3.6_Å_of_the_guest_xyz": "O 1.03 -1.34 -1.24; O 1.60 0.89 1.06; O -1.20 0.76 1.65; O -1.68 0.36 -1.49; Zn 2.00 -1.20 1.21; Sn -2.76 0.39 0.31; O 0.42 -1.95 2.01; Sn -0.43 -0.89 -2.68; O -2.22 -1.46 1.11; Sn 0.39 1.88 2.36; Zn 0.70 2.88 -0.87; Sn -1.16 -0.97 2.91; O -1.44 -2.52 -1.64; O -0.03 3.30 0.86; O 0.48 0.84 -3.35; Zn 3.01 -1.20 -1.53"}, "hops": [{"top_eV": 0.96, "neighbours_at_the_top_Å": "O 2.08, O 2.13, O 2.13, O 2.36", "next_site_eV": 0.03, "neighbours_there_Å": "O 2.15, O 2.15, O 2.27, O 2.31, O 2.38, O 2.48", "guest_moves_Å": 0.1, "film's_largest_move_Å": 0.7, "lesser_sites_passed": 3}, {"top_eV": 1.21, "neighbours_at_the_top_Å": "O 2.09, O 2.12, O 2.21, O 2.24, O 2.47, Zn 2.53, Zn 2.56, O 2.84", "next_site_eV": 0.5, "neighbours_there_Å": "O 2.13, O 2.23, O 2.24, O 2.42, O 2.59, Zn 2.67, O 2.81, O 2.83", "guest_moves_Å": 5.9, "film's_largest_move_Å": 1.3, "lesser_sites_passed": 4}, {"top_eV": 1.46, "neighbours_at_the_top_Å": "O 2.10, O 2.12, O 2.27, Zn 2.37, O 2.47, O 2.67", "next_site_eV": 0.99, "neighbours_there_Å": "O 2.13, O 2.18, O 2.24, O 2.27, O 2.28, Zn 2.52, O 2.70", "guest_moves_Å": 3.3, "film's_largest_move_Å": 1.5}, {"top_eV": 1.38, "neighbours_at_the_top_Å": "O 2.04, O 2.06, O 2.14, O 2.43, Zn 2.49, Zn 2.67, O 2.72", "next_site_eV": 0.43, "neighbours_there_Å": "O 2.24, O 2.37, O 2.40, O 2.41, O 2.43, Zn 2.65, O 2.69, O 2.75", "guest_moves_Å": 4.7, "film's_largest_move_Å": 1.9, "lesser_sites_passed": 2}, {"top_eV": 1.72, "neighbours_at_the_top_Å": "O 2.09, O 2.11, O 2.18, O 2.27, Zn 2.63, O 2.83, O 2.88, Zn 3.09", "next_site_eV": 1.53, "neighbours_there_Å": "O 2.10, O 2.24, O 2.31, O 2.32, O 2.37, O 2.38, Zn 2.52, Sn 2.75, O 2.91", "guest_moves_Å": 2.5, "film's_largest_move_Å": 1.8}], "film's_bonds_changed_at_the_end": {"broken": {"Zn–O": 2}, "made": {"Zn–O": 2}}, "lasting_change_in_the_film_eV": 0.0}}, "cell 2": {"search": "10 paths that a learned potential proposed, 200 pulls and 15 bands met 81 sites and 38 converged saddles, in 9,105 force calls, of which the last 4,136 gained little or nothing.", "barrier_eV": {"r²SCAN": 2.17, "r²SCAN+rVV10": 2.18, "PBEsol": 2.05, "HSE06": 2.18, "DD-PBE0": 2.18}, "r²SCAN": {"lowest_site": {"film's_bonds_changed": "none", "neighbours_Å": "O 2.29, O 2.39, O 2.46, O 2.48, O 2.54, O 2.60, O 2.71, Zn 2.76", "guest's_Bader_charge_e": 0.88, "cell's_moment_μB": 0, "film's_strain_energy_eV": 0.66, "atoms_within_3.6_Å_of_the_guest_xyz": "O -0.07 2.27 -0.29; O -1.98 -0.50 1.23; O 1.08 -1.64 1.48; O 0.89 1.08 2.05; O -1.11 -2.23 -0.48; O 2.47 0.60 -0.54; O -2.15 0.44 -1.58; Zn -0.77 -2.18 1.52; Sn 1.81 2.25 0.68; O 0.88 0.99 -2.69; Sn -2.83 -1.18 -0.53; O 1.94 -2.09 -1.45; Zn 0.05 -2.57 -1.99; Zn -0.95 0.20 -3.16; Sn 2.40 -0.29 -2.42; Sn 1.52 -0.45 3.22"}, "highest_top": {"distance_from_the_lowest_site_Å": 6.6, "film's_bonds_changed_since_then": {"broken": {"Zn–O": 2}, "made": {"Zn–O": 2}}, "neighbours_Å": "O 2.09, O 2.16, O 2.25, O 2.35, O 2.35, Zn 2.52, Zn 2.62, O 2.65", "guest's_Bader_charge_e": 0.85, "cell's_moment_μB": 0, "film's_strain_energy_eV": 2.01, "atoms_within_3.6_Å_of_the_guest_xyz": "O 1.58 0.48 -1.28; O 0.67 0.22 2.04; O -1.37 1.73 -0.45; O -1.20 -0.74 -1.88; O -2.14 -0.56 0.81; Zn -1.23 0.65 2.10; Zn -1.23 -2.22 0.69; O 0.95 -2.46 -0.24; Zn 2.44 -1.17 -0.54; Sn 0.35 0.18 -2.90; Zn 2.17 1.26 1.55; Sn -2.77 0.42 -1.02; O 3.39 -0.11 0.92"}, "hops": [{"top_eV": 1.98, "neighbours_at_the_top_Å": "O 2.02, O 2.11, O 2.11", "next_site_eV": 1.59, "neighbours_there_Å": "O 2.17, O 2.19, O 2.33, Zn 2.68, O 2.69, Zn 2.77, O 2.79, O 2.86", "guest_moves_Å": 3.1, "film's_largest_move_Å": 2.1}, {"top_eV": 1.98, "neighbours_at_the_top_Å": "O 2.14, O 2.24, O 2.26, O 2.32, Zn 2.43, O 2.53, Zn 2.56, O 2.58", "next_site_eV": 0.25, "neighbours_there_Å": "O 2.21, O 2.29, O 2.44, O 2.50, O 2.50, O 2.91", "guest_moves_Å": 1.3, "film's_largest_move_Å": 3.5, "lesser_sites_passed": 1}, {"top_eV": 2.14, "neighbours_at_the_top_Å": "O 2.02, O 2.05, O 2.20, O 2.71, O 2.89", "next_site_eV": 1.44, "neighbours_there_Å": "O 2.15, O 2.22, O 2.31, O 2.33, O 2.41, Zn 2.57, O 2.60, Zn 2.64", "guest_moves_Å": 4.5, "film's_largest_move_Å": 2.1, "lesser_sites_passed": 10}, {"top_eV": 2.17, "neighbours_at_the_top_Å": "O 2.09, O 2.16, O 2.25, O 2.35, O 2.35, Zn 2.52, Zn 2.62, O 2.65", "next_site_eV": 1.43, "neighbours_there_Å": "O 2.17, O 2.23, O 2.30, O 2.34, O 2.35, Zn 2.58, Zn 2.62, Zn 2.65", "guest_moves_Å": 2.7, "film's_largest_move_Å": 1.3}, {"top_eV": 2.03, "neighbours_at_the_top_Å": "O 2.18, O 2.23, O 2.28, O 2.33, O 2.36, Zn 2.55, Zn 2.64, Zn 2.65, O 2.82", "next_site_eV": 1.01, "neighbours_there_Å": "O 2.17, O 2.25, O 2.25, O 2.45, O 2.48, O 2.67, Zn 2.78", "guest_moves_Å": 1.1, "film's_largest_move_Å": 3.5, "lesser_sites_passed": 2}, {"top_eV": 1.61, "neighbours_at_the_top_Å": "O 2.08, O 2.13, O 2.37, O 2.46, Zn 2.71, O 2.84", "next_site_eV": 1.45, "neighbours_there_Å": "O 2.13, O 2.13, O 2.30, O 2.30, O 2.32, Sn 2.74, O 2.74", "guest_moves_Å": 2.2, "film's_largest_move_Å": 2.0, "lesser_sites_passed": 1}], "film's_bonds_changed_at_the_end": {"broken": {"Zn–O": 1}, "made": {"Zn–O": 1}}, "lasting_change_in_the_film_eV": 0.03}}}, "doubts": ["Some of these results are doubtful; see the notes after them."], "notes_on_the_results": {"doubts": ["In cell 1 a clearly lower chain goes 9.5 Å, so the barrier depends much on the distance that is asked."]}, "run_times": ["further relaxations at one charge, in r²SCAN at the searches' cutoff, in our DFT code, 2 runs (106 atoms): 920 to 1,634 s each on 8 vCPUs (AMD EPYC, Intel Xeon).", "a stretch of the search for hops, in r²SCAN at the searches' cutoff, in our DFT code, 5 runs (106 atoms): 4,814 to 7,473 s each on 16 vCPUs (AMD EPYC, Intel Xeon, Intel Xeon 6975P-C).", "bands that could complete a lower chain, in r²SCAN at the searches' cutoff, in our DFT code, 2 runs (106 atoms): 31 to 34 s each on one H100.", "single points in r²SCAN, with the search for lower states, in our DFT code, 7 runs (105 to 106 atoms): 68 to 339 s each on 8 vCPUs (AMD EPYC, Intel Xeon).", "single points in r²SCAN, then r²SCAN+rVV10, then PBEsol, with the search for lower states, in our DFT code, 5 runs (106 atoms): 156 to 375 s each on 8 vCPUs (AMD EPYC, Intel Xeon).", "single points in HSE06, then DD-PBE0, with the search for lower states, in our DFT code, 5 runs (106 atoms): 28 to 39 s each on one H100.", "relaxations of the film with the guest taken out, in r²SCAN at the searches' cutoff, in our DFT code, 2 runs (105 atoms): 395 to 536 s each on 4 vCPUs (Intel Xeon).", "searches for saddles and their ends with a learned potential, and not DFT, 2 runs (106 atoms): 471 to 509 s each on one shared H100.", "saddles from proposed paths, in r²SCAN at the searches' cutoff, in our DFT code (106 atoms): 2,240 s on 8 vCPUs (AMD EPYC)."]}